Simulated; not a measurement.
{"formula": "CaSn4Te5", "space_group": "I4/mmm", "property": "spin–orbit splittings at the band edges", "method": {"name": "r²SCAN with spin–orbit coupling", "program": "dft", "known_error": "In our tests on 11 semiconductors with no atom heavier than tellurium, r²SCAN's split-off energies were typically 5% under the measured ones (in Carrier and Wei, arXiv:cond-mat/0403409), while its gaps are usually too narrow, and its spin splittings have had only one test against measurement (Sakano et al., arXiv:1205.3005)."}, "notes": ["The bands, and so the gap, were made self-consistent with spin–orbit coupling, with no atom moved.", "The crystal has an inversion, which with time reversal keeps every level twofold, so no band's spins are split.", "Coordinates of k are in the reciprocal axes of the conventional cell.", "The remaining notes are on the crystal's structure and ground state.", "The ground state's two gaps alone don't show whether spin–orbit coupling has inverted the bands.", "With spin–orbit coupling a gap in r²SCAN+rVV10 is usually too narrow, unless the bands are inverted, so it needn't be nearer the real one than the gap without."], "caution": "Some of these results are doubtful; see the notes after them.", "values": {"r²SCAN_gap_without_the_coupling_eV": 0.39, "r²SCAN_gap_with_the_coupling_eV": 0.18, "valence_top_at": "near k = (0.46, 0, 0)", "conduction_bottom_at": "near k = (0.46, 0, 0)", "valence_spin_splitting_meV": 0, "valence_spin_splitting_coefficient_α_eV_Å": 0, "conduction_spin_splitting_meV": 0, "conduction_spin_splitting_coefficient_α_eV_Å": 0}, "structure": {"cell": {"a": 4.479, "c": 31.822}, "sites": [["Ca", "2a", 0, 0, 0], ["Sn", "4e", 0, 0, 0.2007], ["Sn", "4e", 0, 0, 0.3997], ["Te", "2b", 0, 0, 0.5], ["Te", "4e", 0, 0, 0.1003], ["Te", "4e", 0, 0, 0.3]], "relaxed_in": "r²SCAN+rVV10", "starting_structure": "a calculated one, made by putting other elements into a structure from the Materials Project or the Crystallography Open Database and relaxing it with the learned potential PET-OMat"}, "ground_state": {"method": "r²SCAN+rVV10", "program": "dft", "energy_above_hull_meV_per_atom": 10, "magnetic_order": "none"}, "notes_on_the_results": {"notes": ["In so narrow a gap the coupling may have inverted the bands, which this calculation doesn't check.", "Without the coupling, neither edge is a threefold level that lies clear of the other bands, so no split-off energy is given.", "The remaining notes are on the crystal's structure and ground state.", "In r²SCAN+rVV10, a gap as narrow as this crystal's is often half the real one, or less."]}, "run_times": {"this_property": ["r²SCAN single point, 2 runs (10 atoms): 8 s (25 k-points) and 16 s (144 k-points) on 4 vCPUs (AMD EPYC).", "r²SCAN single point with band energies, 6 runs (10 atoms, 81 k-points): from 12 s (bands at 10 k-points) to 23 s (bands at 60 k-points) on 4 vCPUs (AMD EPYC), summing to 1.7 min.", "r²SCAN+SOC single point with band energies (10 atoms, 49 k-points, with a search for the band edges over many further k-points): 34 s on 16 vCPUs (AMD EPYC).", "Together these used 17 vCPU-minutes."]}}